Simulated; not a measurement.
{"fragment": "Mo(CH3NCH2)", "formula": "MoC2H5N", "covered_by": "Si*, 24 in the cell, or 17.7 a nm²", "face": "Mo₃Si(110)", "about": "Part of a network of reactions for the thermal atomic layer deposition of Mo3Si on itself. The slab was cut from the crystal at rev-vdW-DF2's lattice (a = 4.891 Å), and is 6.7 Å thick, with its lowest 44% of atoms held and Si outermost. In rev-vdW-DF2 it had the lowest surface energy of 15 endings of 5 low-index faces that aren't polar, each in its smallest cell, at chemical potentials midway between those of the film's equilibria with its two neighbouring solids. In rev-vdW-DF2's tests of this slab with Cl, CO and an adatom, a finer k-mesh than the energies' moved an energy of adsorption by up to 0.008 eV (0.5%), a wider cell (where the site was the same) by 0.005 eV (0.3%), and more held layers by 0.05 eV (3.1%), where the percentages are of those energies' mean size.", "method": "Plane-wave PAW DFT in our DFT code. rev-vdW-DF2 made the structures and vibrations, from starts that learned potentials proposed, and r²SCAN+rVV10, optB88-vdW and RPBE are single points on those structures. optB88-vdW is close kin to rev-vdW-DF2, so their agreement shows little. RPBE has no dispersion, so it binds large fragments too weakly, to the slab and to each other. A star marks what is adsorbed. Energies are electronic, with no zero-point energy unless they say so. PET-MAD ran with D3 dispersion. The slab is Mo48Si24, with its lowest 32 atoms held, in a cell of 1.35 nm² by 27.5 Å, with a dipole correction. Its k-mesh is 2×2 shifted for structures and 3×3 shifted for energies, which are extrapolated from a Gaussian smearing of 0.2 eV. Each energy had a search for lower electronic states. rev-vdW-DF2's also tested for a magnet, and the other methods have spin only where it found one. In a bond or a structure the slab's atoms are marked (s) and the layer's (l), and z is from the slab's highest atom under the layer alone. Atoms count as bonded within 1.22 times the sum of their covalent radii plus 0.1 Å, and hollows of different stacking aren't told apart. Wavenumbers are with the slab held still, so by the reduced mass the stretch of a bond to one of its atoms is too low, by up to about half where that atom is much the lighter. The layer is held still too, so the stretch of a heavy atom's bond to one of its light atoms can be several times too low. The layer serves as the surface. Its atoms stay near their places in the lowest arrangement found in which all touch the slab, and none of the slab's moves by over about 1.8 Å. Each energy is taken against that layer alone. Whatever the equation names is added to the whole layer. Whether such a layer would form, or last at a process's temperature, isn't tested here.", "the_layer_alone_in_rev-vdW-DF2": {"copies_by_their_bonds": {"Si to 1 Si": 7, "Si to 3 Mo and 2 Si": 5, "Si to 2 Mo and 2 Si": 4, "Si to 1 Mo": 3, "Si to 2 Mo and 1 Si": 2, "Si to 3 Mo and 1 Si": 2, "Si to 3 Mo and 3 Si": 1}, "contacts_of_bonding_length_between_copies": {"Si–Si": 40}}, "known_errors": ["Against 9 binding energies of H, O and small molecules on Ru, Rh and Ir, derived from measurements, the mean absolute error was 0.33 eV (29% of the mean size) in rev-vdW-DF2, 0.49 (43%) in r²SCAN+rVV10, 0.33 (29%) in optB88-vdW and 0.29 (25%) in RPBE. In rev-vdW-DF2, all of them were too strong. RPBE's error is mostly that of NH₃ and two alkanes, which it binds too weakly or not at all. In rev-vdW-DF2, 7 differences between them of over 0.2 eV (0.61 on average) were 25% off, and 100% had the right sign. So rev-vdW-DF2 missed our pass mark (0.2 eV and 25%, with differences under 50% off and 85% right in sign). Trends between faces are barely tested. No measured case had a halogen, a precursor or a large ligand, or was on Mo or a compound.", "In all 26 whole reactions that were checked against tabulated enthalpies (of metal halides, carbonyls and RuO₄), all four methods put the way from the gaseous precursor to the film too far uphill, by a mean 1.6 to 1.9 eV a molecule (47% to 57% of the mean size). Their spread doesn't show this error, and how it's shared among the steps is unknown.", "That check is of clean faces. Among spectators only two values were checked, water's binding among O on Ru and CO's barrier to burning among O on Rh (with 0.44 of a layer, against the measured 0.5), and the mean absolute error was 0.18 eV (20% of the mean size) in rev-vdW-DF2, 0.33 (37%) in r²SCAN+rVV10, 0.18 (21%) in optB88-vdW and 0.27 (30%) in RPBE. These are too few for a pass.", "A lower arrangement may exist. A fragment that is no step's reactant has seldom had such a start.", "Of 161 random states and tops on covered faces, a search twice as long from another seed found one lower by over 0.1 eV for 29 (18%), by 1.12 eV at most, and only a higher one for 25. It found one for 1 of the 2 that had none.", "In 14 random cases with no spin in the narrower cells, VASP's r²SCAN+rVV10 gave the saddles' heights over their two ends within 0.008 eV of this program's on average (1.0% of their mean size), and 0.04 eV at worst."], "search": "The learned potential PET-MAD relaxed 112 starts, and then 64 changes to the lowest. Another learned potential relaxed the lowest again, with more starts. DFT relaxed 4 of the proposed structures.", "reaction": "Mo(solid) + 2 CH4(g) + NH3(g) → Mo(CH3NCH2)* + 3 H2(g)", "its_energy_eV": {"covered": {"rev-vdW-DF2": 1.51, "r²SCAN+rVV10": 1.78, "optB88-vdW": 1.43, "RPBE": 2.53, "range": "1.10 eV, 61% of their mean size (0.35 eV without RPBE)", "signs": "agree"}, "clean": {"rev-vdW-DF2": 2.17, "r²SCAN+rVV10": 2.5, "optB88-vdW": 2.12, "RPBE": 3.15}}, "rise_from_the_clean_face_eV": {"rev-vdW-DF2": -0.65, "r²SCAN+rVV10": -0.72, "optB88-vdW": -0.69, "RPBE": -0.62, "range": "0.10 eV, 15% of their mean size (0.07 eV without RPBE)", "signs": "agree"}, "in_rev-vdW-DF2": {"bonded": "Mo to 1 Mo and 7 Si; N to 1 Si", "bonded_on_the_clean_face": "Mo to 3 Mo and 3 Si; N to 1 Si", "bonds_to_the_slab_Å": {"Mo1–Si(l)": [2.49, 2.55, 2.56, 2.59, 2.6, 2.6, 2.91], "Mo1–Mo(s)": [3.35], "N5–Si(l)": [1.92]}, "own_bonds_Å": {"Mo1–C2": 2.21, "C2–H3": 1.1, "C2–H4": 1.1, "Mo1–N5": 2.14, "C2–N5": 1.42, "N5–C6": 1.47, "C6–H7": 1.1, "C6–H8": 1.1, "C6–H9": 1.1}, "bader_charge_e": -0.21, "bader_charges_e": {"Mo1": 0.56, "C2": 0.13, "H3": 0.03, "H4": 0.03, "N5": -1.35, "C6": 0.32, "H7": 0.03, "H8": 0.02, "H9": 0.02}, "work_function_eV": {"the_layer_alone": 4.65, "with_it": 4.04}, "structure_Å": "Mo1 0.00 0.00 2.76; C2 -0.36 0.98 4.70; H3 -0.66 0.34 5.53; H4 -0.81 1.98 4.72; N5 1.03 0.94 4.39; C6 1.96 0.26 5.30; H7 2.88 0.01 4.75; H8 2.21 0.93 6.14; H9 1.50 -0.66 5.68; Mo(s) 0.32 0.38 -0.56; Si(l) 1.70 2.31 3.23; Si(l) -0.96 -1.28 0.72; Si(l) -0.19 2.24 1.69; Si(l) 1.75 -1.89 2.44; Si(l) -2.36 0.92 2.39; Si(l) 2.18 0.61 1.59; Si(l) -1.22 -2.28 2.89"}, "doubts": ["Some of these results are doubtful; see the notes after them."], "notes_on_the_results": {"doubts": ["Mo(CH3NCH2)* moves distant atoms of the slab or the layer by up to 0.6 Å, so its energy may include a change of the face itself."]}, "run_times": ["a search for a fragment's layers with the learned potential PET-MAD (104 atoms): 2,033 s on 16 vCPUs (AMD EPYC).", "anneals by molecular dynamics, and relaxations with a learned potential, and not DFT (96 atoms): 96 s on one shared H100.", "relaxations with a learned potential, and not DFT, 2 runs (96 to 105 atoms): 3 to 13 s each on one shared H100.", "rev-vdW-DF2 relaxation of a slab in our DFT code, 9 runs (96 to 105 atoms): 89 to 679 s each on 16 vCPUs (AMD EPYC, Intel Xeon).", "rev-vdW-DF2 single point on a slab in our DFT code, with a search for lower electronic states, 4 runs (96 to 105 atoms): 53 to 667 s each on 16 vCPUs (AMD EPYC).", "a search for a fragment's poses with the learned potential PET-MAD (105 atoms): 1,532 s on 16 vCPUs (Intel Xeon).", "r²SCAN+rVV10 single point on a slab in our DFT code, with a search for lower electronic states, 2 runs (96 to 105 atoms): 182 to 344 s each on 16 vCPUs (AMD EPYC, Intel Xeon).", "optB88-vdW single point on a slab in our DFT code, with a search for lower electronic states, 2 runs (96 to 105 atoms): 84 to 157 s each on 16 vCPUs (Intel Xeon).", "RPBE single point on a slab in our DFT code, with a search for lower electronic states, 2 runs (96 to 105 atoms): 49 to 76 s each on 16 vCPUs (AMD EPYC, Intel Xeon).", "rev-vdW-DF2 force constants of an adsorbate by finite differences in our DFT code, 2 runs (105 atoms): 576 to 1,000 s each on 16 vCPUs (AMD EPYC, Intel Xeon)."]}